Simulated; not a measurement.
{"formula": "Y3O3S", "space_group": "R-3", "property": "quasiparticle band gap", "method": {"name": "G₀W₀ from r²SCAN, without phonons or spin–orbit coupling, but for the values that name the coupling", "program": "dft", "known_error": "In our tests on 25 oxides such as SnO₂, CaO and LaAlO₃, G₀W₀ from r²SCAN missed 12 measured band gaps by 0.4 eV on average, either way, and lay 0.3 above 13 edges of absorption."}, "notes": ["For the gap with spin–orbit coupling, each band edge is moved as the coupling moves it in r²SCAN.", "The DFT code gives the quasiparticle levels, and our own scripts extrapolate them in plane waves and k-points and interpolate them onto a denser mesh of k-points.", "Coordinates of k are in the reciprocal axes of the conventional cell."], "caution": "Some of these results are doubtful; see the notes after them.", "structure": {"cell": {"a": 6.538, "c": 19.648}, "sites": [["Y", "18f", -0.0003, 0.3337, 0.427], ["O", "18f", 0.0009, 0.6695, 0.1228], ["S", "6c", 0, 0, 0.3332]], "relaxed_in": "r²SCAN", "starting_structure": "a calculated one from the Alexandria database"}, "values": {"band_gap_eV": 1.83, "gap_type": "indirect", "valence_top_at": "near k = (0.42, −0.05, 1.24)", "conduction_bottom_at": "zone-boundary point k = (0, 0, 1.5)", "least_direct_gap_eV": 2.18, "least_direct_gap_at": "zone-boundary point k = (0, 0, 1.5)", "numerical_error_eV": 0.06, "quasiparticle_weight_at_valence_top": 0.76, "quasiparticle_weight_at_conduction_bottom": 0.79, "gap_between_the_same_states_in_r²SCAN_eV": 0.94, "gap_between_the_same_states_with_bare_exchange_eV": 6.4, "band_gap_with_spin_orbit_eV": 1.83, "least_direct_gap_with_spin_orbit_eV": 2.18}, "ground_state": {"method": "r²SCAN", "program": "dft", "energy_above_hull_meV_per_atom": 28, "band_gap_eV": 0.94, "magnetic_order": "none"}, "notes_on_the_results": {"notes": ["Those differ slightly, which adds to the error of any difference between the runs, and can by itself fail a check.", "On 64 k-points, with the screening and the empty bands cut off at 100 eV, G₀W₀'s gap is an unconverged 1.94 eV. Extrapolating the mesh, from 32 and 64 points, changes that by 0.00 eV. Extrapolating the basis, by runs with harder PAW files and cutoffs of up to 260 eV on a coarser mesh, and by a remainder that is fitted to higher cutoffs in small cells, changes it by −0.10 eV. The numerical error is about ±0.06 eV, mostly from the basis.", "Spin–orbit coupling changes r²SCAN's gap by under 0.02 eV."]}, "run_times": {"this_property": ["G₀W₀@r²SCAN quasiparticle energies with their ground state, 2 runs (14 atoms, 607 bands, 100 eV screening cutoff): 17 s (4×4×4 k-mesh) and 21 s (32 k-points) on 16 vCPUs (Intel Xeon).", "G₀W₀@r²SCAN quasiparticle energies with their ground state (14 atoms, 4 k-points, 607 bands, 100 eV screening cutoff): 8 s on 4 vCPUs (Intel Xeon).", "G₀W₀@r²SCAN quasiparticle energies with their ground state, 2 runs (14 atoms, 4 k-points): 3.8 min (649 bands, 105 eV screening cutoff) and 8.2 min (1,224 bands, 165 eV screening cutoff) on 4 vCPUs (Intel Xeon).", "G₀W₀@r²SCAN quasiparticle energies with their ground state (14 atoms, 4 k-points, 2,365 bands, 260 eV screening cutoff): 5.3 min on 16 vCPUs (Intel Xeon).", "r²SCAN single point with band energies, 2 runs (14 atoms, 100 k-points): 9 s (bands at 2 k-points) and 15 s (bands at 8 k-points) on 4 vCPUs (Intel Xeon).", "r²SCAN+SOC single point with band energies (14 atoms, 4×4×4 k-mesh, with a search for the band edges over many further k-points): 15 s on 16 vCPUs (Intel Xeon).", "Together these used 2.5 vCPU-hours."]}}